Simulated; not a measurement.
{"formula": "Cd2ZnO3", "space_group": "Imm2", "property": "point defect", "of": {"defect": "In on Cd's site"}, "method": {"name": "HSE06 supercell at one k-point, with the atoms held where r²SCAN left them after a search in PBEsol, and corrected for its size", "program": "VASP 6.6.1, with our DFT code for the band gap and the permittivities, and pydefect 0.10.1 for the correction"}, "notes": ["A shallow level's depth isn't the hybrid's own, since the model takes its mass and permittivity from the study in r²SCAN.", "The remaining notes are on the crystal's structure and ground state.", "The gap of an oxide of Zn, Cd, In or tetravalent Sn in r²SCAN is often half the real one."], "caution": "Some of these results are doubtful; see the notes after them.", "structure": {"cell": {"a": 3.42, "b": 10.414, "c": 4.924}, "sites": [["Cd", "4d", 0, 0.3369, 0], ["Zn", "2a", 0, 0, 0.0044], ["O", "2b", 0, 0.5, 0.7157], ["O", "4d", 0, 0.1548, 0.7773]], "relaxed_in": "r²SCAN", "starting_structure": "a calculated one from the Alexandria database"}, "values": {"host_band_gap_eV": 1.26, "stable_charges": [1, 0], "further_charges_may_be_stable": true, "transition_levels": [{"charges": "+1/0", "above_valence_band_eV": 1.25, "below_conduction_band_eV": 0.01, "kind": "shallow donor"}]}, "ground_state": {"method": "r²SCAN", "program": "our DFT code", "energy_above_hull_meV_per_atom": 77, "magnetic_order": "none"}, "notes_on_the_results": {"notes": ["Charges from +1 to −1 were calculated, in a supercell of 54 atoms whose images lie 10.3 Å apart. There, at one mean-value k-point, away from Γ, VASP relaxed ten defect structures with PBEsol, and then, with r²SCAN, the best at each charge that the defect held. A relaxation stops, often at its first step in the second functional, once it is predicted to gain under 4 meV more in the first or 8 meV in the second, and that gain is counted. One that runs out of steps may have up to 50 meV left. The size correction (after Kumagai and Oba) uses a static permittivity of 11.1 to 11.8 by axis, from our DFT code's perturbation theory with r²SCAN. That functional gives this crystal a direct gap of only 0.23 eV, so the permittivity is a rough one, from a coarse k-mesh that avoids the points of high symmetry.", "VASP then ran HSE06 on two of the defect's structures and on the perfect cell, with the atoms held. Those are the states that were stable in r²SCAN or might become so, and the hybrid hasn't tested any other charge. The valence-band top is the perfect cell's highest level, moved by r²SCAN's step from its k-point to the true top, and the gap of 1.3 eV is HSE06's by our DFT code.", "As the Fermi level rises through the gap, the defect's charge goes from +1 to 0. (+1/0) is shallow: no deeper state of its electron was found, and a hydrogen-like model with a calculated band mass of 0.1 free-electron masses binds it by roughly 0.011 eV. No negative state was found to be stable in the gap.", "Counting from the valence-band top, the study from r²SCAN's energies, in the same gap, has (+1/0) shallow, about 0.011 eV from the conduction-band bottom by a hydrogen-like model.", "At a charge of +1, it has 4 O at 2.08 Å, where Cd had 4 O at 2.19 Å.", "In HSE06 some of the charge is in a band at a charge of 0, so that state is left out.", "At a charge of −1 the extra electrons spread widely from each of the search's usual starting structures that settled in PBEsol, whose conduction band lies too low. So four distorted starting structures were relaxed again at a k-point where that band lies 0.87 eV higher. None gave a settled structure with those electrons localised in the gap. A DX centre isn't ruled out.", "These further numbers aren't settled. A state at a charge of 0 isn't counted, since some of the charge is in a band. If it is counted, then by HSE06's own states, at +1 and 0, (+1/0) lies 0.74 eV inside the conduction band. The energy of so spread an electron depends on the cell. At its one k-point, the perfect crystal's lowest empty level lies 1.12 eV above the conduction-band bottom, and the electron gains up to 0.17 eV by exchange with itself.", "With so narrow a gap in r²SCAN the bands are far from parabolic, so the band mass is rough, and so is a shallow level's depth. Only the nearest neighbours are listed, so longer bonds may be left out."], "on_the_method": {"known_error": "Twenty donors' levels were 0.13 eV from measured ones on average, but the eight deeper than 0.1 eV were 0.3 off and the worst 1.2."}}, "run_times": {"this_property": ["Our DFT code, r²SCAN single point (6 atoms, 120 k-points): 5 s on 4 vCPUs (Intel Xeon 6975P-C).", "Our DFT code, HSE06 single point (6 atoms, 243 k-points): 35 s on 16 vCPUs (AMD EPYC).", "Our DFT code, r²SCAN single point with band energies (6 atoms, 243 k-points, bands at 4 k-points): 11 s on 4 vCPUs (Intel Xeon 6975P-C).", "Our DFT code, r²SCAN DFPT permittivity and Born charges with their ground state (6 atoms, 135 k-points): 6.2 min on 4 vCPUs (AMD EPYC 7R32).", "Our DFT code, r²SCAN DFPT Γ-point phonons with their ground state (6 atoms, 135 k-points): 12 min on 4 vCPUs (Intel Xeon 6975P-C).", "pydefect, finite-size charge corrections, 10 runs: 2 to 3 s each on 4 vCPUs (AMD EPYC), summing to 25 s.", "Its runs, timed or not, include those on the perfect crystal, and the semilocal search for the defect's structures."]}}